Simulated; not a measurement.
{"series": "Ions by the loss of Br from PbBrₙ, in the gas", "what_changes": "the number of Br ligands, n", "about": "These values are gathered from the members' own records, and the series may have further members that aren't given here. A pair of members is compared in the methods that have both. The methods disagree on it if two put it in opposite orders, each by more than any stated margin, and it's otherwise too close to tell if one is within that margin. Signs are counted likewise. A percentage is null where the mean size is within the margin. Agreement between methods doesn't show that they're right.", "quantities": [{"quantity": "the threshold at 0 K of dissociative attachment, with the electron on what is lost, in eV", "methods_and_checks": ["A threshold is the least energy that an electron has to bring for the parts at rest, with no barrier or resonance calculated, and a negative one means that the step gives out energy. Single points in PySCF, in a triple-zeta basis with diffuse functions (quadruple zeta for CCSD(T)), on ωB97X-D3(BJ) structures, with a shared spin–orbit shift and, unless the value is vertical, zero-point energy. A member may never have been made. Each ion has the lowest form that any start reached. Other isomers weren't searched for, and may lie lower. Thresholds of attachment aren't checked against measurements."], "members": [{"member": "e⁻ + PbBr → Pb + Br⁻", "note": "One determinant may give only part of the spin–orbit lowering of the free Pb, so thresholds that produce it may be too high.", "ωB97M-V": -0.47, "PBE0-D3(BJ)": -0.38, "r²SCAN-D4": -0.39, "B2GP-PLYP-D3(BJ)": -0.35, "CCSD(T)": -0.5}, {"member": "e⁻ + PbBr2 → PbBr + Br⁻", "ωB97M-V": -0.45, "PBE0-D3(BJ)": -0.33, "r²SCAN-D4": -0.34, "B2GP-PLYP-D3(BJ)": -0.31, "CCSD(T)": -0.41}, {"member": "e⁻ + PbBr3 → PbBr2 + Br⁻", "ωB97M-V": -2.46, "PBE0-D3(BJ)": -2.29, "r²SCAN-D4": -2.26, "B2GP-PLYP-D3(BJ)": -2.41, "CCSD(T)": -2.52}], "agreement": {"margin": 0.05, "all methods": {"on_each_member's_sign": {"agree": 3, "disagree": 0}, "on_each_pair's_order": {"agree": 2, "disagree": 0, "too_close_to_tell": 1}}, "PBE0-D3(BJ) against ωB97M-V": {"on_each_member's_sign": {"agree": 3, "disagree": 0}, "on_each_pair's_order": {"agree": 2, "disagree": 0, "too_close_to_tell": 1}, "mean_difference": 0.127, "mean_absolute_difference_as_percent_of_the_mean_size": 11.2, "mean_absolute_difference_in_changes_between_members_as_percent_of_their_mean_size": 4.0}, "r²SCAN-D4 against ωB97M-V": {"on_each_member's_sign": {"agree": 3, "disagree": 0}, "on_each_pair's_order": {"agree": 2, "disagree": 0, "too_close_to_tell": 1}, "mean_difference": 0.13, "mean_absolute_difference_as_percent_of_the_mean_size": 11.5, "mean_absolute_difference_in_changes_between_members_as_percent_of_their_mean_size": 6.0}, "B2GP-PLYP-D3(BJ) against ωB97M-V": {"on_each_member's_sign": {"agree": 3, "disagree": 0}, "on_each_pair's_order": {"agree": 2, "disagree": 0, "too_close_to_tell": 1}, "mean_difference": 0.103, "mean_absolute_difference_as_percent_of_the_mean_size": 9.2, "mean_absolute_difference_in_changes_between_members_as_percent_of_their_mean_size": 4.5}, "CCSD(T) against ωB97M-V": {"on_each_member's_sign": {"agree": 3, "disagree": 0}, "on_each_pair's_order": {"agree": 2, "disagree": 0, "too_close_to_tell": 1}, "mean_difference": -0.0167, "mean_absolute_difference_as_percent_of_the_mean_size": 3.8, "mean_absolute_difference_in_changes_between_members_as_percent_of_their_mean_size": 5.0}}}, {"quantity": "the threshold at 0 K of dissociative ionisation, in eV", "methods_and_checks": ["A threshold is the least energy that an electron has to bring for the parts at rest, with no barrier or resonance calculated, and a negative one means that the step gives out energy. Single points in PySCF, in a triple-zeta basis with diffuse functions (quadruple zeta for CCSD(T)), on ωB97X-D3(BJ) structures, with a shared spin–orbit shift and, unless the value is vertical, zero-point energy. A member may never have been made. Each ion has the lowest form that any start reached. Other isomers weren't searched for, and may lie lower. The check that follows covers only the members that are marked as within it. On 16 measured thresholds of dissociative ionisation (of halomethanes, three hydrides and three carbonyls), ωB97M-V is off by a mean of 0.25 eV (2.1%), which passes the limit of 3% that was set beforehand, as do its trends."], "members": [{"member": "e⁻ + PbBr → Pb⁺ + Br + 2 e⁻", "ωB97M-V": 9.68, "PBE0-D3(BJ)": 9.91, "r²SCAN-D4": 10.04, "B2GP-PLYP-D3(BJ)": 9.82, "CCSD(T)": 9.75}, {"member": "e⁻ + PbBr2 → PbBr⁺ + Br + 2 e⁻", "ωB97M-V": 10.12, "PBE0-D3(BJ)": 10.25, "r²SCAN-D4": 10.35, "B2GP-PLYP-D3(BJ)": 10.2, "CCSD(T)": 10.16}, {"member": "e⁻ + PbBr3 → PbBr2⁺ + Br + 2 e⁻", "ωB97M-V": 10.1, "PBE0-D3(BJ)": 10.2, "r²SCAN-D4": 10.31, "B2GP-PLYP-D3(BJ)": 10.13, "CCSD(T)": 10.13}], "agreement": {"margin": 0.05, "all methods": {"on_each_member's_sign": {"agree": 3, "disagree": 0}, "on_each_pair's_order": {"agree": 2, "disagree": 0, "too_close_to_tell": 1}}, "PBE0-D3(BJ) against ωB97M-V": {"on_each_member's_sign": {"agree": 3, "disagree": 0}, "on_each_pair's_order": {"agree": 2, "disagree": 0, "too_close_to_tell": 1}, "mean_difference": 0.153, "mean_absolute_difference_as_percent_of_the_mean_size": 1.5, "mean_absolute_difference_in_changes_between_members_as_percent_of_their_mean_size": 29.5}, "r²SCAN-D4 against ωB97M-V": {"on_each_member's_sign": {"agree": 3, "disagree": 0}, "on_each_pair's_order": {"agree": 2, "disagree": 0, "too_close_to_tell": 1}, "mean_difference": 0.267, "mean_absolute_difference_as_percent_of_the_mean_size": 2.7, "mean_absolute_difference_in_changes_between_members_as_percent_of_their_mean_size": 34.1}, "B2GP-PLYP-D3(BJ) against ωB97M-V": {"on_each_member's_sign": {"agree": 3, "disagree": 0}, "on_each_pair's_order": {"agree": 2, "disagree": 0, "too_close_to_tell": 1}, "mean_difference": 0.0833, "mean_absolute_difference_as_percent_of_the_mean_size": 0.8, "mean_absolute_difference_in_changes_between_members_as_percent_of_their_mean_size": 25.0}, "CCSD(T) against ωB97M-V": {"on_each_member's_sign": {"agree": 3, "disagree": 0}, "on_each_pair's_order": {"agree": 2, "disagree": 0, "too_close_to_tell": 1}, "mean_difference": 0.0467, "mean_absolute_difference_as_percent_of_the_mean_size": 0.5, "mean_absolute_difference_in_changes_between_members_as_percent_of_their_mean_size": 9.1}}}, {"quantity": "the threshold at 0 K of dissociative attachment, with the electron on what remains, in eV", "methods_and_checks": ["A threshold is the least energy that an electron has to bring for the parts at rest, with no barrier or resonance calculated, and a negative one means that the step gives out energy. Single points in PySCF, in a triple-zeta basis with diffuse functions (quadruple zeta for CCSD(T)), on ωB97X-D3(BJ) structures, with a shared spin–orbit shift and, unless the value is vertical, zero-point energy. A member may never have been made. Each ion has the lowest form that any start reached. Other isomers weren't searched for, and may lie lower. Thresholds of attachment aren't checked against measurements."], "members": [{"member": "e⁻ + PbBr → Pb⁻ + Br", "ωB97M-V": 2.34, "PBE0-D3(BJ)": 2.33, "r²SCAN-D4": 2.27, "B2GP-PLYP-D3(BJ)": 2.44, "CCSD(T)": 2.23}, {"member": "e⁻ + PbBr2 → PbBr⁻ + Br", "ωB97M-V": 1.53, "PBE0-D3(BJ)": 1.63, "r²SCAN-D4": 1.62, "B2GP-PLYP-D3(BJ)": 1.68, "CCSD(T)": 1.54}, {"member": "e⁻ + PbBr3 → PbBr2⁻ + Br", "ωB97M-V": -1.13, "PBE0-D3(BJ)": -0.88, "r²SCAN-D4": -0.82, "B2GP-PLYP-D3(BJ)": -1.0, "CCSD(T)": -1.13}], "agreement": {"margin": 0.05, "all methods": {"on_each_member's_sign": {"agree": 3, "disagree": 0}, "on_each_pair's_order": {"agree": 3, "disagree": 0}}, "PBE0-D3(BJ) against ωB97M-V": {"on_each_member's_sign": {"agree": 3, "disagree": 0}, "on_each_pair's_order": {"agree": 3, "disagree": 0}, "mean_difference": 0.113, "mean_absolute_difference_as_percent_of_the_mean_size": 7.2, "mean_absolute_difference_in_changes_between_members_as_percent_of_their_mean_size": 7.5}, "r²SCAN-D4 against ωB97M-V": {"on_each_member's_sign": {"agree": 3, "disagree": 0}, "on_each_pair's_order": {"agree": 3, "disagree": 0}, "mean_difference": 0.11, "mean_absolute_difference_as_percent_of_the_mean_size": 9.4, "mean_absolute_difference_in_changes_between_members_as_percent_of_their_mean_size": 11.0}, "B2GP-PLYP-D3(BJ) against ωB97M-V": {"on_each_member's_sign": {"agree": 3, "disagree": 0}, "on_each_pair's_order": {"agree": 3, "disagree": 0}, "mean_difference": 0.127, "mean_absolute_difference_as_percent_of_the_mean_size": 7.6, "mean_absolute_difference_in_changes_between_members_as_percent_of_their_mean_size": 1.4}, "CCSD(T) against ωB97M-V": {"on_each_member's_sign": {"agree": 3, "disagree": 0}, "on_each_pair's_order": {"agree": 3, "disagree": 0}, "mean_difference": -0.0333, "mean_absolute_difference_as_percent_of_the_mean_size": 2.4, "mean_absolute_difference_in_changes_between_members_as_percent_of_their_mean_size": 3.5}}}]}